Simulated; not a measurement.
{"step": "SiCl2* → SiCl* + Cl*", "face": "tetragonal WSi₂(112)", "about": "Part of a network of reactions for the thermal atomic layer deposition of WSi2 on itself. The slab was cut from the crystal at rev-vdW-DF2's lattice (a = 3.226, c = 7.858 Å), and is 8.4 Å thick, with its lowest 57% of atoms held and Si outermost. In rev-vdW-DF2 it had the lowest surface energy of 19 endings of 9 low-index faces that aren't polar, each in its smallest cell, at chemical potentials midway between those of the film's equilibria with its two neighbouring solids. In rev-vdW-DF2's tests of this slab with Cl, CO and an adatom, a finer k-mesh than the energies' moved an energy of adsorption by up to 0.005 eV (0.3%), a wider cell (where the site was the same) by 0.04 eV (2.4%), and more held layers by 0.09 eV (5.5%), where the percentages are of those energies' mean size. Its outer atoms shift off their symmetric places, in patterns that lie within 0.02 eV a cell of one another. The film is taken to be this form of the crystal, though it may grow in another, or be amorphous.", "method": "Plane-wave PAW DFT in our DFT code. rev-vdW-DF2 made the structures and vibrations, from starts that learned potentials proposed, and r²SCAN+rVV10, optB88-vdW and RPBE are single points on those structures. optB88-vdW is close kin to rev-vdW-DF2, so their agreement shows little, and RPBE has no dispersion, so it binds large fragments too weakly. A star marks what is adsorbed. Each fragment is alone in its cell on a clean face, where a film that grows is crowded and rough. Energies are electronic, with no zero-point energy unless they say so. The slab is W24Si60, with its lowest 48 atoms held, in a cell of 1.24 nm² by 25 Å, with a dipole correction. Its k-mesh is 2×2 shifted for structures and 3×3 for energies, which are extrapolated from a Gaussian smearing of 0.2 eV. Each energy had a search for lower electronic states. rev-vdW-DF2's also tested for a magnet, and the other methods have spin only where it found one. Wavenumbers are with the slab held still, so by the reduced mass the stretch of a bond to one of its atoms is too low, by up to about half where that atom is much the lighter. Reactants and products are each at their lowest found, and apart, from runs that aren't among those timed here. Free molecules and solids were relaxed in rev-vdW-DF2 too, in cells and meshes of their own, and each method has one cutoff for them and the slab. Atoms count as bonded within 1.22 times the sum of their covalent radii plus 0.1 Å, and hollows of different stacking aren't told apart.", "search": "The learned potential PET-MAD began 18 scans and 40 guesses with the bonds half made, and refined the lowest, which it also tried at 24 other places. Another learned potential climbed from 32 copies of the lowest tops. DFT tried 2 of the lowest paths, and a lower one may exist. Moves between sites and conformers are taken to be faster than the step. One calculator jumped between all these structures, which is the likely cause of any warning on its trajectory's energy.", "known_errors": ["Against 15 barriers of small molecules on Ru, Rh, Ir and NiAl, derived from measurements (three are those of functionals that match molecular beams, one of them RPBE), the mean absolute error was 0.41 eV (46% of the mean size) in rev-vdW-DF2, 0.50 (55%) in r²SCAN+rVV10, 0.35 (39%) in optB88-vdW and 0.16 (18%) in RPBE. On average rev-vdW-DF2 put the 7 from the gas 0.56 eV (77%) too low, the 5 splittings on the surface 0.29 eV (31%) too low and the 3 recombinations 0.28 eV (22%) too high. In rev-vdW-DF2, 29 differences between them of over 0.2 eV (0.87 on average) were 58% off, and 86% had the right sign. So rev-vdW-DF2 missed our pass mark (0.2 eV and 25%, with differences under 50% off and 85% right in sign). RPBE met it. Trends between faces are barely tested. No measured case had a halogen, a precursor or a large ligand, or was on Mo or a silicide.", "A random 162 steps were searched again on PET-MAD alone, about three times as hard and from another seed. In rev-vdW-DF2 its top was over 0.1 eV lower (about 14% of a typical barrier) in 24, and that much higher in 11. Only 10 of the lower ones were converged saddles that lead to the products, and those were at most 0.5 eV lower.", "As a test of the program alone, VASP made r²SCAN+rVV10 single points on the same structures for 1099 steps of smaller fragments without spin. Its barriers differed from our DFT code's by a mean 0.004 eV (0.6% of their mean size), and by at most 0.03."], "outcome": "The top is a saddle that was converged on DFT's forces, with a negative curvature along its mode. DFT relaxations from its two sides gave the structures before and after it. Those could stop at 0.05 eV/Å, so either may be a shelf and no true minimum.", "top_above_the_reactants_eV": {"rev-vdW-DF2": 0.29, "r²SCAN+rVV10": 0.36, "optB88-vdW": 0.33, "RPBE": 0.32, "range": "0.07 eV, 22% of their mean size (0.07 eV without RPBE)"}, "top_above_the_free_molecule_eV": {"rev-vdW-DF2": -1.91, "r²SCAN+rVV10": -2.26, "optB88-vdW": -1.85, "RPBE": -1.15, "range": "1.11 eV, 62% of their mean size (0.41 eV without RPBE)", "signs": "agree"}, "reaction_energy_eV": {"rev-vdW-DF2": -0.26, "r²SCAN+rVV10": -0.29, "optB88-vdW": -0.25, "RPBE": -0.37, "range": "0.12 eV, 41% of their mean size (0.04 eV without RPBE)", "signs": "agree"}, "rates": {"about": "By transition-state theory, at kT/h over the highest in free energy of the top and the two sides, with no tunnelling, diffusion or count of equivalent paths. Where two fragments meet, a constant is per site, and is to be multiplied by both coverages. The adsorbate's atoms vibrate harmonically on a rigid slab, with imaginary modes and those under 50 cm⁻¹ raised to that, which understates the entropy of what is loosely bound.", "°C": [200, 300, 400], "forward": {"rev-vdW-DF2_zero_point_change_to_the_top_eV": -0.02, "rev-vdW-DF2_prefactor_over_the_top_at_300_°C_per_s": "2.6e+12", "log10_rate_constant_per_s": {"rev-vdW-DF2": [9.4, 10.0, 10.4], "r²SCAN+rVV10": [8.8, 9.4, 9.9], "optB88-vdW": [9.1, 9.7, 10.1], "RPBE": [9.1, 9.7, 10.1], "range": [0.6, 0.6, 0.5], "range_without_RPBE": [0.6, 0.6, 0.5]}}, "backward": {"rev-vdW-DF2_zero_point_change_to_the_top_eV": -0.01, "rev-vdW-DF2_prefactor_over_the_top_at_300_°C_per_s": "1.9e+12", "log10_rate_constant_per_s": {"rev-vdW-DF2": [6.5, 7.6, 8.3], "r²SCAN+rVV10": [5.5, 6.7, 7.5], "optB88-vdW": [6.3, 7.4, 8.1], "RPBE": [5.0, 6.3, 7.2], "range": [1.5, 1.3, 1.1], "range_without_RPBE": [1.0, 0.9, 0.8]}}, "from_the_gas": {"about": "Of an ideal gas that is trapped at every collision, and then either leaves or takes this step, on 15 sites a nm².", "collisions_per_site_and_s_at_10_Pa": [8100.0, 7400.0, 6800.0], "log10_chance_per_collision": {"rev-vdW-DF2": [0.0, 0.0, 0.0], "r²SCAN+rVV10": [0.0, 0.0, 0.0], "optB88-vdW": [0.0, 0.0, 0.0], "RPBE": [0.0, 0.0, 0.0], "range": [0.0, 0.0, 0.0], "range_without_RPBE": [0.0, 0.0, 0.0]}}}, "in_rev-vdW-DF2": {"apart": {"SiCl2*": "Si to 1 Si and 1 W", "Cl*": "Cl to 1 Si", "SiCl*": "Si to 2 Si and 1 W"}, "along_the_path": {"before": {"eV_against_the_top_on_the_structures_mesh": -0.26, "parting_Cl1–Si2_Å": 2.11, "bonded": "Si to 1 Si and 1 W"}, "top": {"eV_against_the_top_on_the_structures_mesh": 0.0, "parting_Cl1–Si2_Å": 2.3, "bonded": "Cl to 1 Si; Si to 2 Si and 1 W"}, "after": {"eV_against_the_top_on_the_structures_mesh": -0.65, "parting_Cl1–Si2_Å": 3.71, "bonded": "Cl to 1 Si; Si to 2 Si and 1 W"}}, "at_the_top": {"bonds_to_the_slab_Å": {"Cl1–Si(s)": [2.55], "Si2–Si(s)": [2.38, 2.79], "Si2–W(s)": [2.49]}, "own_bonds_Å": {"Cl1–Si2": 2.3, "Si2–Cl3": 2.1}, "bader_charge_e": -0.38, "bader_charges_e": {"Cl1": -0.65, "Si2": 1.0, "Cl3": -0.73}, "work_function_eV": {"clean": 4.63, "with_it": 4.8}, "d_band_centre_of_the_bonded_atoms_when_clean_eV": -0.31, "largest_move_of_a_slab_atom_Å": 0.41, "wavenumbers_cm-1": "65i 54 68 130 144 211 276 315 501", "structure_Å": "Cl1 0.00 0.00 2.27; Si2 0.32 2.04 1.25; Cl3 -0.91 3.11 2.57; Si(s) -1.00 -0.31 -0.05; W(s) 0.18 1.57 -1.19; Si(s) -0.64 3.95 -0.55; Si(s) 2.29 2.95 0.26"}}, "notes": ["No barrier was sought between the gas and its adsorbed state."], "run_times": ["a search for a fragment's poses with the learned potential PET-MAD (87 atoms): 334 s on 16 vCPUs (AMD EPYC).", "a search for a step's saddles with the learned potential PET-MAD (87 atoms): 794 s on 16 vCPUs (AMD EPYC).", "rev-vdW-DF2 search for a saddle and its ends in our DFT code, with the learned potential PET-MAD choosing the steps (87 atoms): 733 s on 16 vCPUs (AMD EPYC).", "rev-vdW-DF2 relaxation of a slab in our DFT code (84 atoms): 26 s on 16 vCPUs (AMD EPYC).", "rev-vdW-DF2 single point on a slab in our DFT code, with a search for lower electronic states, 3 runs (84 to 87 atoms): 16 to 271 s each on 16 vCPUs (AMD EPYC).", "r²SCAN+rVV10 single point on a slab in our DFT code, with a search for lower electronic states, 2 runs (84 to 87 atoms): 82 to 151 s each on 16 vCPUs (AMD EPYC).", "optB88-vdW single point on a slab in our DFT code, with a search for lower electronic states, 2 runs (84 to 87 atoms): 29 to 47 s each on 16 vCPUs (AMD EPYC).", "RPBE single point on a slab in our DFT code, with a search for lower electronic states, 2 runs (84 to 87 atoms): 19 to 34 s each on 16 vCPUs (AMD EPYC).", "searches for saddles and their ends with a learned potential, and not DFT (87 atoms): 15 s on one shared H100.", "rev-vdW-DF2 force constants of an adsorbate by finite differences in our DFT code (87 atoms): 277 s on 16 vCPUs (AMD EPYC)."]}